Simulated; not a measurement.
{"property": "core-level binding energies and their shifts (XPS)", "surface": "hydroxylated hexagonal La₂O₃(0001), with 10.0 OH per nm²", "species": "Cl2 (chlorine), after a reaction on the surface. It is split into 2 × Cl (bonded to the surface's La). Within the adsorbate 1 Cl–Cl bond opened. Within the slab 3 La–O and 1 O–H bonds opened and 2 La–O, 1 O–O and 1 O–H bonds formed.", "structure_from": "r²SCAN+rVV10 in our DFT code relaxed it, after a search with a learned potential. That search was for the whole adsorbate and met this product on the way, so other products may lie lower, and the barrier to it wasn't calculated. In that functional it lies at -2.17 eV from the clean slab and the free adsorbate.", "series": ["Core levels of the products of the adsorption of Cl2 on hydroxylated crystalline oxides, changing the oxide"], "slab": "The slab was cut from the bulk crystal, with 2 layers of five planes, of which the lowest is held. Water was split on it, at places that were sought with the learned potential PET-MAD and ranked in r²SCAN+rVV10. Its top layer is an oxyhydroxide, with one OH in twelve buried. Its back is bare and relaxed. Here its cell has 60 O, 36 La, 12 H and 2 Cl in all, on 1.20 nm², which makes 0.83 of the added species per nm². The ending has many forms. This is the lowest that a search found in this cell, and an adsorbate may bring about a lower one. The clean face is metastable, as a rearranged form of a slab of 108 atoms lies about 0.2 eV lower in r²SCAN+rVV10.", "definition": "A binding energy is the energy that takes one electron out of that atom's core shell, with the other electrons relaxed and the nuclei held, as in the main line of an X-ray photoelectron spectrum (XPS). It counts from the clean face's vacuum level, with the substrate's own lines held where they are on the clean face, as spectra are aligned in practice. A measured spectrum counts from the sample's Fermi level, and so lies several eV lower, so it's the distances between the lines here, the substrate's included, that compare with one. A shift is this line less the other, so that a positive one is a higher binding energy. Its initial-state part is the change in the depth of the shell's Kohn–Sham level without a hole, and its final-state part is the rest, which is negative where the hole is better screened. Satellites, multiplets and vibrations are left out.", "method": "Plane-wave PAW DFT in VASP 6.6.1, in r²SCAN, HSE06 and PBEsol, all on that one structure, with a cutoff of 450 eV, real-space projectors, Gaussian smearing of 0.05 eV, the Γ point, and the Coulomb kernel cut off across the vacuum. The PAW files are O, La, H and Cl_GW. Each energy is the difference of two self-consistent total energies, with and without the hole (ΔSCF). The hole is spherical and has no spin, and the rest of the core is frozen. The runs have no spin. The electron leaves the slab. Our own classical correction turns the thin slab, with a hole in every cell, into a thick solid with one hole. It treats the hole as a charge in a layered dielectric (after Komsa and Pasquarello, Phys. Rev. Lett. 110, 095505, 2013), whose permittivity is the slab's own answer to a field in r²SCAN. With a hole the bands' fillings are held, with few or no empty bands, so VASP's warnings of too few bands and of their order are expected. The energy is minimised until a step gains under 3 meV, or for at most 16 steps (twice, if those still gain over 30), in PBEsol from the ground state's orbitals, and then in each other functional from the last one's. That aims at the state which grows out of the ground state, though where the hole pulls an empty level down, electrons can drift into it. Charges are Bader's, from critic2, and count the hole's own. They're only a rough guide to a shift, since a hole makes its atom's basin swell, and the border between two atoms of one element moves easily. So a species' gain of Bader electrons overstates what the hole draws from the slab, most of all where its atom is bonded to the surface. A bond here is a distance within about 0.4 Å of the sum of two covalent radii.", "scale": "The calculation gives only differences, so each functional is made to match one measured line of each element, which no shift depends on: Cl 2p3/2 at 207.39 eV in HCl gas (as given by Beach, 1985); O 1s at 539.9 eV in H2O gas (as given by Ozaki et al., 2016).", "known_errors": "Our lab check was on OH, water and small molecules on oxides, half of them on TiO₂. r²SCAN missed 14 measured shifts between two lines of one element in one sample by 0.30 eV on average, or 11% of their mean size (HSE06 by 0.31 eV and PBEsol by 0.29 eV), and by 1.1 at most, and had the right sign in 14 of the 14 of 0.2 eV or more. It missed 4 distances between lines of unlike elements by 0.34 eV on average, or 0.16% (HSE06 by 0.26 eV and PBEsol by 0.53 eV), and by 0.5 at most. That met our own marks. It had no case like this one, with such a species on this sort of substrate, so these values' errors may be larger. On the molecules by which we chose the PAW files, r²SCAN's shifts differed on average from those of all-electron PySCF, whose whole core relaxes, by 0.09 eV for Cl (3%; 7 molecules; 0.03 eV in the final-state part alone) and 0.03 eV for O (2%; 8 molecules; 0.05 eV in the final-state part alone). In tests on a few insulators and semiconductors, a line moved by 0.03 eV on average and 0.16 at most with the holes twice as far apart, at the same coverage (21 holes, in PBEsol); by 0.03 eV on average and 0.10 at most with a thicker slab (9 holes, in PBEsol); by 0.01 eV on average and 0.08 at most with a finer k-mesh (15 holes, in PBEsol); by 0.03 eV on average and 0.13 at most with a cutoff of 600 eV and exact projectors (9 holes, in r²SCAN). Between our thin slabs of one compound, the distance of the substrate's own lines from each other varies by up to about 0.4 eV (0.7 in SrTiO₃). No shift of a surface species from a free molecule was checked against measurements, and such a one also has the error of the face's vacuum level. The lines are for this coverage, and include the field of the species in the other cells. In three PBEsol tests outside metals, a quarter of the coverage moved a line by 0.14 to 0.37 eV, or 14 to 27% of the species' change to the vacuum level. A line also depends on its structure: bonds 0.02 Å shorter moved one molecule's Hf 4f by 0.22 eV.", "not_calculated": "La's line, which charge transfer splits in two. The lines of 1 further sort of atom in or beside the species.", "substrate": {"about": "Its own lines are of a hole on one atom near the clean slab's middle, which is only 6 Å under its outermost atoms, moved by their initial-state shifts to the mean of that element's atoms there.", "doubt": "The energy of the hole in O was slow to settle, so such a line, and the shifts from it, are less sure.", "binding_energy_eV": {"O 1s": {"r²SCAN": 532.08, "HSE06": 532.0, "PBEsol": 532.34}}, "standard_deviation_of_those_atoms'_levels_in_r²SCAN_eV": {"O": 0.11}, "electronic_permittivity_in_the_slab's_middle_in_r²SCAN": 4.2, "change_of_the_vacuum_level_from_the_clean_face's_in_r²SCAN_eV": 1.26}, "lines": [{"line": "Cl 2p3/2", "atom": "Cl1", "which_is": "Cl, bonded to 3 La of the surface", "atoms_like_it_with_itself": 1, "bond_lengths_ang": {"surface La": [3.0, 3.02, 3.14]}, "height_over_the_clean_face's_outermost_heavy_atom_ang": 0.4, "doubt": "Its energy was slow to settle, as La₂O₃'s is without a hole too, and so is a little less sure.", "binding_energy_eV": {"r²SCAN": 202.07, "HSE06": 202.08, "PBEsol": 202.08}, "shifts": [{"from": "free Cl2's Cl bonded to Cl", "eV": {"r²SCAN": -5.85, "HSE06": -5.82, "PBEsol": -5.83}, "initial-state_part_in_r²SCAN_eV": -3.89, "final-state_part_in_r²SCAN_eV": -1.96}], "in_r²SCAN": {"bader_charge_without_and_with_the_hole_e": [-0.79, 0.0], "species'_gain_of_bader_electrons_with_the_hole": 0.19, "correction_for_the_hole's_images_already_included_eV": 3.02}}, {"line": "Cl 2p3/2", "atom": "Cl2", "which_is": "Cl, bonded to La of the surface", "atoms_like_it_with_itself": 1, "bond_lengths_ang": {"surface La": [3.02]}, "hydrogen_bonds": ["accepted from O, 2.15 Å from the H", "accepted from O, 2.25 Å from the H", "accepted from O, 2.45 Å from the H"], "height_over_the_clean_face's_outermost_heavy_atom_ang": 1.3, "doubt": "Its energy was slow to settle, as La₂O₃'s is without a hole too, and so is a little less sure.", "binding_energy_eV": {"r²SCAN": 201.05, "HSE06": 201.01, "PBEsol": 201.18}, "shifts": [{"from": "free Cl2's Cl bonded to Cl", "eV": {"r²SCAN": -6.87, "HSE06": -6.89, "PBEsol": -6.73}, "initial-state_part_in_r²SCAN_eV": -5.01, "final-state_part_in_r²SCAN_eV": -1.86}], "in_r²SCAN": {"bader_charge_without_and_with_the_hole_e": [-0.79, 0.02], "species'_gain_of_bader_electrons_with_the_hole": 0.19, "correction_for_the_hole's_images_already_included_eV": 3.19}}, {"line": "O 1s", "atom": "O3", "which_is": "surface O bonded to 2 H and 2 La", "atoms_like_it_with_itself": 1, "bond_lengths_ang": {"H": [0.97, 1.0], "La": [2.67, 2.84]}, "hydrogen_bonds": ["donated to O, 1.64 Å from the H"], "height_over_the_clean_face's_outermost_heavy_atom_ang": -0.2, "doubt": "Its energy was slow to settle, as La₂O₃'s is without a hole too, and so is a little less sure.", "binding_energy_eV": {"r²SCAN": 536.96, "HSE06": 536.97, "PBEsol": 536.82}, "shifts": [{"from": "the substrate's own line", "eV": {"r²SCAN": 4.88, "HSE06": 4.97, "PBEsol": 4.48}, "initial-state_part_in_r²SCAN_eV": 2.78, "final-state_part_in_r²SCAN_eV": 2.1}], "in_r²SCAN": {"bader_charge_without_and_with_the_hole_e": [-1.36, -0.86], "correction_for_the_hole's_images_already_included_eV": 2.96}}, {"line": "O 1s", "atom": "O4", "which_is": "surface O bonded to O and 5 La", "atoms_like_it_with_itself": 1, "bond_lengths_ang": {"O": [1.47], "La": [2.57, 2.57, 2.58, 2.74, 3.07]}, "height_over_the_clean_face's_outermost_heavy_atom_ang": -3.4, "doubt": "Its energy was slow to settle, as La₂O₃'s is without a hole too, and so is a little less sure.", "binding_energy_eV": {"r²SCAN": 534.95, "HSE06": 534.95, "PBEsol": 535.15}, "shifts": [{"from": "the substrate's own line", "eV": {"r²SCAN": 2.86, "HSE06": 2.95, "PBEsol": 2.81}, "initial-state_part_in_r²SCAN_eV": 2.5, "final-state_part_in_r²SCAN_eV": 0.36}], "in_r²SCAN": {"bader_charge_without_and_with_the_hole_e": [-0.77, -0.45], "correction_for_the_hole's_images_already_included_eV": 2.74}}, {"line": "O 1s", "atom": "O5", "which_is": "surface O bonded to O and 3 La", "atoms_like_it_with_itself": 1, "bond_lengths_ang": {"O": [1.47], "La": [2.49, 2.51, 2.52]}, "height_over_the_clean_face's_outermost_heavy_atom_ang": -2.6, "doubt": "Its energy was slow to settle, as La₂O₃'s is without a hole too, and so is a little less sure.", "binding_energy_eV": {"r²SCAN": 534.86, "HSE06": 534.9, "PBEsol": 535.05}, "shifts": [{"from": "the substrate's own line", "eV": {"r²SCAN": 2.78, "HSE06": 2.89, "PBEsol": 2.71}, "initial-state_part_in_r²SCAN_eV": 2.36, "final-state_part_in_r²SCAN_eV": 0.42}], "in_r²SCAN": {"bader_charge_without_and_with_the_hole_e": [-0.73, -0.42], "correction_for_the_hole's_images_already_included_eV": 2.75}}, {"line": "O 1s", "atom": "O6", "which_is": "surface O bonded to 5 La", "atoms_like_it_with_itself": 1, "bond_lengths_ang": {"La": [2.41, 2.41, 2.47, 2.87, 3.03]}, "height_over_the_clean_face's_outermost_heavy_atom_ang": -3.3, "doubt": "Its energy was slow to settle, as La₂O₃'s is without a hole too, and so is a little less sure.", "binding_energy_eV": {"r²SCAN": 531.77, "HSE06": 531.67, "PBEsol": 532.03}, "shifts": [{"from": "the substrate's own line", "eV": {"r²SCAN": -0.31, "HSE06": -0.33, "PBEsol": -0.31}, "initial-state_part_in_r²SCAN_eV": -0.27, "final-state_part_in_r²SCAN_eV": -0.04}], "in_r²SCAN": {"bader_charge_without_and_with_the_hole_e": [-1.38, -0.84], "correction_for_the_hole's_images_already_included_eV": 2.75}}], "agreement_of_the_functionals": {"shifts_whose_sign_they_agree_on": 6, "shifts_whose_sign_they_disagree_on": 0, "their_mean_span": "0.17 eV, or 4% of the shifts' mean size"}, "clean_face's_top_atoms'_binding_energies_in_r²SCAN_eV": ["O bonded to H and 2 La, 0.0 Å deep: 534.17", "O bonded to H and 3 La, 0.3 Å deep: 534.66", "O bonded to 4 La, 2.4 Å deep: 532.16", "O bonded to 6 La, 3.3 Å deep: 531.82", "O bonded to 5 La, 3.2 Å deep: 531.90"], "structure": {"about": "In Å, with z along the outward normal. The atoms with lines are numbered, and the rest of the species and the slab's nearest atoms follow.", "cell_ang": [[11.786, 0.0, 0.0], [-5.893, 10.207, 0.0], [0.0, 0.0, 23.0]], "atoms": ["Cl1 0.00 0.00 0.00", "Cl2 3.29 -2.37 0.94", "O3 1.05 3.21 -0.57", "O4 0.06 0.22 -3.82", "O5 -0.48 1.30 -2.98", "O6 -1.98 3.94 -3.66", "H 0.51 2.81 0.12", "H 2.03 3.11 -0.39", "H -2.65 6.16 -0.41", "H 3.69 -0.30 0.13", "La -2.10 5.75 -5.25", "La -0.37 4.86 -2.12", "H 5.47 -3.20 0.20", "La -4.00 4.27 -2.29", "La -0.09 2.40 -5.19", "La 1.91 1.08 -2.25", "La -2.44 1.08 -1.42", "O 3.56 2.76 -0.86", "La 1.85 -0.97 -5.23", "La -2.00 -1.05 -5.12", "O 1.82 -1.50 -2.60", "O -1.76 3.28 -0.69", "O -2.25 -0.93 -2.61", "O 1.82 1.21 -5.98", "H 3.73 2.00 -0.29", "La -0.34 -2.21 -1.99", "O -2.54 5.89 -1.34", "O -3.98 1.82 -2.92", "O -0.06 4.64 -5.89", "La 4.02 -2.00 -1.96"]}, "run_times": ["the ground state of a slab in VASP, in PBEsol and then r²SCAN and then HSE06, with its answer to a field (110 atoms): 4,196 s on 16 vCPUs (Intel Xeon).", "a core hole of a slab in VASP, in PBEsol and then r²SCAN and then HSE06, 6 runs (110 atoms): 1,829 to 2,953 s each on 16 vCPUs (AMD EPYC, Intel Xeon)."]}